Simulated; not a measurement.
{"formula": "YZn3", "space_group": "Pnma", "property": "orbital make-up of the electronic states", "method": {"name": "r²SCAN, with Löwdin's projections of the states", "program": "our DFT code", "known_error": "In our tests on 61 crystals, our DFT code and VASP agreed within 0.05 eV on a centre and 1 point on a share nine times in ten, but another choice of orbitals often changes a share by 10 to 60% of itself, and typically moves a centre by 0.1 eV, or by 0.3 for an early metal's d and 0.7 for a metal's p."}, "notes": ["Our DFT code projects the states on free atoms' orbitals, made orthogonal by Löwdin's method, and our own script averages over energy, so counts and shares are approximate.", "A shell's centre is the mean energy of the middle 80% of its filled states, over all its element's atoms, and its marks are the means around their 10% and 90% points. Its count includes its share of the bonds, so a formally empty shell has one too.", "In our tests against measurement (in arXiv:1505.05245 and arXiv:2007.11150), r²SCAN put the d states of Zn and Cd 1.6 to 3.2 eV too high.", "Energies are from the Fermi level, and states are counted down to −17 eV. A shell may have gaps between its marks, so its centre is a mean and needn't be a level. Weight in a distant band can pull a mark far out, and the centre too.", "Densities of states are of both spins, and are converged to about 5%, except beside narrow peaks and in dips. Those at the Fermi level are averaged over about 0.1 eV, so beside a steep edge they take in its tail.", "The d shell of Y is wide enough to take in part of the neighbours' states, so its weight in the filled states and at the Fermi level can be too high."], "caution": "Some of these results are doubtful; see the notes after them.", "structure": {"cell": {"a": 6.644, "b": 4.338, "c": 10.009}, "sites": [["Y", "4c", 0.2202, 0.25, 0.1601], ["Zn", "4c", 0.0845, 0.25, 0.8541], ["Zn", "4c", 0.2761, 0.25, 0.4554], ["Zn", "4c", 0.4619, 0.25, 0.8931]], "relaxed_in": "r²SCAN", "starting_structure": "a measured one from the Crystallography Open Database"}, "values": {"filled_shells": {"Y 4d": {"electrons_per_atom": 2.8, "centre_eV": -1.97, "lower_mark_eV": -6.0, "upper_mark_eV": -0.2}, "Zn 3d": {"electrons_per_atom": 10.0, "centre_eV": -7.31, "lower_mark_eV": -7.8, "upper_mark_eV": -6.8}}, "states_at_the_fermi_level_per_eV_per_atom": 0.42, "mean_states_per_eV_per_atom_in_ranges_from_the_fermi_level": {"−1.5 to 0 eV": 0.53, "−0.3 to 0 eV": 0.53, "0 to 0.3 eV": 0.33, "0 to 1.5 eV": 0.34}, "shares_at_the_fermi_level_percent": {"Y 4d": 58, "Zn 3d": 2, "the rest": 40}, "states_at_the_fermi_level_per_eV_per_atom_of_its_element": {"Y 4d": 0.98, "Zn 3d": 0.01}}, "ground_state": {"method": "r²SCAN", "program": "our DFT code", "energy_above_hull_meV_per_atom": 0, "magnetic_order": "none"}, "notes_on_the_results": {"notes": ["Within 1.5 eV of the Fermi level the density of states, per eV and atom and averaged over about 0.1 eV, is highest (0.66) at −0.65 eV. It stays above half of that from −1.43 to +0.13 eV. Within 1.5 eV of the Fermi level it is lowest (0.25) at +0.50 eV.", "The rest of the states lies in shells that aren't named, such as most elements' outer s, or in no orbital, as between the atoms. At the Fermi level it is so large that the named shells are a poor description. Most metals' empty p shells aren't projected on, so their neighbours' counts and shares take in part of that weight."]}, "run_times": {"this_property": ["Our DFT code, r²SCAN single point with density of states (16 atoms, 192 k-points, 1,050-point k-mesh for the density of states): 38 s on 16 vCPUs (AMD EPYC)."]}}